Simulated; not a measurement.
{"formula": "MgMn2Pd3", "space_group": "P2/m", "property": "altermagnetism and spin splitting", "method": {"name": "r²SCAN", "program": "dft", "known_error": "Its classing of a given order agreed with a second analysis for all 137 antiferromagnets in our tests, so it is as sure as the calculated order and structure."}, "notes": ["The remaining notes are on the crystal's structure and ground state.", "r²SCAN can give a metal moments that are too large, or that the real one lacks, and can choose the wrong order.", "r²SCAN's large moments on Mn made several metals' volumes over 5% too large in our tests."], "values": {"is_altermagnet": false, "largest_spin_moment_within_a_sphere_μB": 4.15}, "structure": {"cell": {"a": 4.578, "b": 2.919, "c": 6.846, "beta": 99.19}, "sites": [["Mg", "1a", 0, 0, 0], ["Mn", "2m", 0.3485, 0, 0.6637], ["Pd", "1e", 0.5, 0.5, 0], ["Pd", "2n", 0.1536, 0.5, 0.3357]], "relaxed_in": "r²SCAN", "starting_structure": "a calculated one from the Alexandria database"}, "ground_state": {"method": "r²SCAN", "program": "dft", "energy_above_hull_meV_per_atom": 20, "magnetic_order": "antiferromagnetic"}, "notes_on_the_results": {"notes": ["In the calculated order, spins are opposed in all of the Mn–Mn pairs at 2.82 Å and in all at 2.92 Å. The real crystal's pattern can be another.", "It isn't an altermagnet, since a translation takes one spin's atoms to the other's, which makes the two spins' bands the same at every k-point. None of the orders that were searched is one.", "The remaining notes are on the crystal's structure and ground state.", "The crystal's relaxation began in space group Cmmm with 6 atoms in the primitive cell, and didn't keep that symmetry."]}}